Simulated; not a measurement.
{"formula": "Y6GeS5", "space_group": "C2/m", "property": "electric field gradients and quadrupole couplings", "method": {"name": "r²SCAN", "program": "dft", "known_error": "In our tests on 74 crystals, 83 quadrupole couplings of various elements lay typically 10% from the measured ones, and within 25% four times in five, though small ones can be far off."}, "notes": ["The gradients are for atoms at rest. Vzz is the tensor's principal value of largest size. A coupling is the size of eQVzz/h, for the isotope's tabulated quadrupole moment Q (Stone, IAEA, INDC(NDS)-0833, 2021). A site's number counts its element's sites in the structure's order."], "caution": "Some of these results are doubtful; see the notes after them.", "structure": {"cell": {"a": 6.857, "b": 11.875, "c": 6.851, "beta": 109.46}, "sites": [["Y", "4i", 0.2491, 0, 0.7506], ["Y", "8j", 0.2491, 0.166, 0.2495], ["Ge", "2a", 0, 0, 0], ["S", "2d", 0, 0.5, 0.5], ["S", "4g", 0, 0.3331, 0], ["S", "4h", 0, 0.1671, 0.5]], "relaxed_in": "r²SCAN", "starting_structure": "a calculated one from the Alexandria database"}, "values": {"sites": {"Y1": {"Vzz_1e21_V_per_m2": -4.72, "asymmetry": 0.03}, "Y2": {"Vzz_1e21_V_per_m2": -4.62, "asymmetry": 0.02}, "Ge": {"Vzz_1e21_V_per_m2": null}, "S1": {"Vzz_1e21_V_per_m2": -1.18, "asymmetry": 0.14, "Vzz_axis": "at 45° to its shortest bond (to Y)", "isotope": "33S", "quadrupole_coupling_size_MHz": 1.99, "highest_NQR_line_MHz": 0.996}, "S2": {"Vzz_1e21_V_per_m2": 0.81, "asymmetry": 0.04, "Vzz_axis": "at 54° to its shortest bond (to Y)", "isotope": "33S", "quadrupole_coupling_size_MHz": 1.36, "highest_NQR_line_MHz": 0.68}, "S3": {"Vzz_1e21_V_per_m2": -0.77, "asymmetry": 0.42, "Vzz_axis": "along c", "isotope": "33S", "quadrupole_coupling_size_MHz": 1.29, "highest_NQR_line_MHz": 0.664}}}, "ground_state": {"method": "r²SCAN", "program": "dft", "energy_above_hull_meV_per_atom": 2, "magnetic_order": "none"}, "notes_on_the_results": {"notes": ["In 10²¹ V/m², Vzz comes out as −0.07 (asymmetry 0.60) at Ge. That isn't given as a value, since it changes much with the k-points.", "At S2, a coarser mesh of k-points changes the gradient by 7%.", "At S3, a coarser mesh of k-points changes the gradient by 7%.", "By Löwdin's projections, S1's p orbital along the axis of Vzz holds 1.59 electrons, and the two across it 1.58 each on average; S2's p orbital along the axis of Vzz holds 1.58 electrons, and the two across it 1.58 each on average; S3's p orbital along the axis of Vzz holds 1.59 electrons, and the two across it 1.58 each on average. These counts move charge from anions to cations, so they compare only between sites with like neighbours, and to about 0.03 electron. In our tests an imbalance of under 0.2 electron followed the gradient poorly.", "At Y1 and Y2, a coarser mesh of k-points may change the gradient by up to a quarter, or by 0.04 × 10²¹ V/m² where it is small."]}, "run_times": {"this_property": ["r²SCAN single point with electric field gradients, 2 runs (12 atoms): 11 s (360 k-points) and 19 s (720 k-points) on 16 vCPUs (AMD EPYC).", "r²SCAN single point (12 atoms, 360 k-points): 16 s on 16 vCPUs (AMD EPYC).", "Together these used 12 vCPU-minutes."]}}